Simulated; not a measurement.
{"formula": "NbCo3", "space_group": "P6_3mc", "property": "relaxed structure and ground state", "method": {"name": "PBE", "program": "VASP 6.6.1", "in_general": "The crystal is relaxed with density functional theory in VASP, a plane-wave PAW code, using PBE, a GGA functional, with spin. DFT starts from a learned potential's guess (PET-MAD or PET-OMat) where that lies near the starting structure, and from the starting structure too where the guess goes far. A few collinear magnetic orders are tried wherever a moment survives, and the relaxation keeps the starting symmetry unless such an order lowers it. All this is at 0 K, for perfectly ordered crystals, without zero-point energy, spin–orbit coupling, a Hubbard U or long-range dispersion forces. VASP gives the energies, forces and stresses, and our own optimiser moves the atoms and the cell, with the stress corrected for the finite cutoff.", "caveats": ["The real crystal is a Laves phase of the MgNi₂ type, with Co on a quarter of the Nb sites. This is an ordered model of it."]}, "structure": {"cell": {"a": 4.71, "c": 15.453}, "sites": [["Nb", "2a", 0, 0, 0], ["Nb", "2a", 0, 0, 0.1892], ["Nb", "2b", "1/3", "2/3", 0.2711], ["Co", "2b", "1/3", "2/3", 0.4498], ["Co", "2b", "1/3", "2/3", 0.7246], ["Co", "2b", "1/3", "2/3", 0.9728], ["Co", "6c", 0.1649, 0.8351, 0.8506], ["Co", "6c", 0.5, 0.5, 0.5994]], "relaxed_in": "PBE", "starting_structure": "a calculated one from the Materials Project", "before_relaxation": {"space_group": "P6_3mc", "cell": {"a": 4.72, "c": 15.472}, "sites": [["Nb", "2a", 0, 0, 0], ["Nb", "2a", 0, 0, 0.19], ["Nb", "2b", "1/3", "2/3", 0.2693], ["Co", "2b", "1/3", "2/3", 0.4484], ["Co", "2b", "1/3", "2/3", 0.7239], ["Co", "2b", "1/3", "2/3", 0.9725], ["Co", "6c", 0.1648, 0.8352, 0.8505], ["Co", "6c", 0.4997, 0.5003, 0.5988]]}}, "values": {"volume_Å3_per_atom": 12.37, "density_g_per_cm3": 9.05, "formation_energy_eV_per_atom": -0.11, "band_gap_eV": 0.0, "magnetic_order": "ferromagnetic", "net_spin_moment_μB_per_formula_unit": 2.23, "largest_atomic_spin_moment_μB": 1.43}, "notes_on_the_results": {"notes": ["Relaxed NbCo₃: space group P6_3mc, 24 atoms in the primitive cell, 12.37 Å³ per atom, 9.05 g/cm³", "Neighbours: Nb1 has 15 Co at 2.67 to 2.83 Å and 1 Nb at 2.92 Å. Nb2 has 12 Co (6 at 2.73, 3 at 2.77 and 3 at 2.83 Å) and 4 Nb (1 at 2.92 and 3 at 3.00 Å). Nb3 has 13 Co at 2.66 to 2.98 Å and 3 Nb at 3.00 Å. Co1 has 12 Co (3 at 2.68, 3 at 2.74 and 6 at 2.81 Å) and 4 Nb (1 at 2.76 and 3 at 2.83 Å). Co2 has 6 Co (3 at 2.36 and 3 at 2.38 Å) and 6 Nb (3 at 2.77 and 3 at 2.81 Å) [icosahedron]. Co3 has 9 Co (3 at 2.33, 3 at 2.38 and 3 at 2.74 Å) and 3 Nb at 2.75 Å [icosahedron]. Co4 has 8 Co (3 at 2.33, 3 at 2.38 and 2 at 2.81 Å) and 4 Nb (2 at 2.66, 1 at 2.67 and 1 at 2.83 Å) [icosahedron]. Co5 has 7 Co (6 at 2.35 to 2.38 and 1 at 2.68 Å) and 5 Nb (2 at 2.73, 2 at 2.81 and 1 at 2.98 Å) [icosahedron].", "Formation energy: −0.110 eV per atom, from bcc Nb (space group Im-3m) and ferromagnetic hcp Co (space group P6_3/mmc).", "Magnetism: undecided, since the lowest states are too close to rank with confidence. One has opposed spins and no net moment, and the results here are for another, which is ferromagnetic, with a net moment of 2.23 μB per formula unit (μ₀M = 0.524 T). The moments within atomic spheres, whose radii are about 0.4 of each atom's shortest bond and so grow with it, are Nb1 −0.21, Nb2 −0.19, Nb3 −0.26, Co1 1.43, Co2 0.81, Co3 1.05, Co4 0.75, Co5 0.79 μB. The opposed moments on Nb are too small to count in the order's name, and over 0.5 μB they would make it ferrimagnetic.", "This is the lowest state found from 35 collinear starts (three more did not converge). On the structure relaxed from parallel spins, rougher runs with fewer k-points give the states these energies in meV per Co, by the share of pairs that are opposed: parallel, 0; half of Co2–Co5 at 2.36 Å, none of Co3–Co5 at 2.38 Å and none of Co1–Co5 at 2.68 Å, +1.1; all of Co2–Co5 at 2.36 Å, none of Co3–Co5 at 2.38 Å and none of Co1–Co5 at 2.68 Å, +4.0. With each relaxed and with the full k-points, the best other state lies 0.6 meV per Co higher. The list leaves out further states, from +14.7 up.", "Band gap (PBE): none, so it is a metal. The density of states at the Fermi level, averaged over about 0.1 eV, is 1.50 per eV per atom. Its spin polarisation is 40%, in favour of the minority spin."]}, "run_times": {"this_calculation": ["The learned potential PET-OMat, first guess at the structure, which DFT may not use (24 atoms): 7 s on 4 vCPUs (Intel Xeon).", "VASP, PBE single point, 77 runs: from 2.2 min (24 atoms, 98 k-points, light settings) to 3.5 h (24 atoms, 98 k-points, spin-polarised, light settings) on 32 vCPUs, summing to 46 h.", "The learned potential PET-OMat, finite-difference Hessian to precondition DFT's relaxation, 7 runs: from 8 s (24 atoms) to 14 s (48 atoms) on 4 vCPUs, summing to 86 s.", "VASP, PBE relaxation, 7 runs (spin-polarised): from 24 min (24 atoms, 243 k-points, 1 step) to 4.0 h (48 atoms, 162 k-points, 2 steps) on 32 vCPUs, summing to 7.4 h.", "VASP, PBE single point, with its SCF unconverged, 11 runs (24 atoms, 98 k-points, spin-polarised, light settings): 68 min to 2.1 h each on 32 vCPUs, summing to 17 h.", "VASP, check of an input that wasn't run, unfinished, 6 runs: 1 to 3 s each on 32 vCPUs (AMD EPYC), summing to 12 s.", "VASP, PBE single point, unfinished (48 atoms, 48 k-points, spin-polarised, light settings): 10 h on 32 vCPUs (AMD EPYC).", "VASP, PBE single point with band energies (24 atoms, 324 k-points, bands at 63 k-points, spin-polarised): 40 min on 32 vCPUs (Intel Xeon).", "Together these used 2590 vCPU-hours."]}}